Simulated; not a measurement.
{"property": "adsorption energy", "adsorbate": "AlHMe2", "adsorbate_name": "hydridodimethylaluminium", "adsorbate_formula": "C2H7Al", "surface": "bare Ru(0001)", "series": ["Adsorption of compounds of Al on bare Ru(0001), changing the ligands", "Adsorption of AlHMe2 on the close-packed faces of bare metals, changing the metal", "Adsorption of AlHMe2 on the metals, nitrides and oxides that meet in selective deposition, changing the surface", "Adsorption of AlHMe2 on Ru(0001), changing how the surface is ended"], "definition": "The energy of the slab with one adsorbate, less those of the relaxed clean slab and the free adsorbate, so that a negative one means binding. It has no zero-point, thermal or spin–orbit term.", "method": "Plane-wave PAW DFT, with a dipole correction and Gaussian smearing of 0.2 eV, extrapolated to none. r²SCAN+rVV10 relaxed the slabs at a cutoff of 570 eV with a shifted 2×2 mesh, and their energies are single points with a shifted 3×3 mesh. rev-vdW-DF2 and vdW-DF2 each relaxed the lowest structure and its references again, with no search of its own (so a looser form may be lower in it) and with the slab scaled to its own lattice, at 510 eV (570 for vdW-DF2). The free adsorbate is in a box, at Γ with 0.01 eV of smearing, relaxed from a conformer that the learned potential OrbMol chose. The DFT code's cutoffs are the middle of a smooth edge, and its single points have its search for lower electronic states. The slab's runs have no spin.", "slab": "The slab was cut from the bulk crystal, with 4 atomic layers. The lowest 2 are held at the bulk's places. Its cell has 64 Ru, and one adsorbate on one side, which is 0.99 per nm².", "search": "The learned potential PET-MAD with D3 and another learned potential proposed poses from 240 starts and 48 further moves. DFT took a few steps in 11 trials, and went on to relax 5. The search was for the whole molecule, and didn't look for its reactions, whose products may lie much lower. Starts were put in contact, so a barrier may lie between the gas and a structure here.", "known_errors": "Against 16 measured energies of NH₃ and small organic molecules on Cu, Ag, Au and Pt, r²SCAN+rVV10 failed our check. It missed them by 0.22 eV on average (31% of their mean), always binding too strongly, and changes between like cases by 0.22 eV (42%). The other methods' errors in the energies were 11% in rev-vdW-DF2, 34% in vdW-DF2 and 55% in RPBE (4 cases). None of those adsorbates had Al. Against the RPA on its own structures, on Cu, Ru, Mo and TiN, r²SCAN+rVV10 bound molecules more strongly by 0.42 eV on average (44%, in 38 cases), and atoms and radicals by 0.45 eV (12%, in 17). rev-vdW-DF2 did so by 21% and 13%. In 70 random cases, two searches that were at least as thorough as this one differed by over 0.05 eV in five (by up to 1.2 eV, or about 50%), and in a sixth only one of them found a minimum with the molecule whole. So a lower structure is missed in a few per cent or more. In 25 cases, 1.3 to 2 times the area moved the energy by 0.02 eV on average (1%), and 0.19 at most. On ten metallic faces two more held layers moved CO's and O's energies by 0.06 eV on average (2%), and by 0.13 at most.", "notes": ["The energies count from a single molecule, but its vapour can be largely dimers or larger clusters, from which it would bind less strongly."], "adsorption_energy_eV": {"r²SCAN+rVV10": -2.99, "rev-vdW-DF2": -2.57, "vdW-DF2": -1.81}, "agreement": "The 3 functionals agree on the sign. They span 1.18 eV, or 39% of r²SCAN+rVV10's value.", "lower_product_from_another_start": {"about": "So in r²SCAN+rVV10 the whole adsorbate is at best metastable. The barrier to this wasn't calculated and may be high, and other products may lie lower.", "binding": "It is split into CH4Al (bonded to the surface's Ru) and CH3 (bonded to the surface's Ru). Within the adsorbate 1 Al–C bond opened.", "energy_from_the_same_zero_eV": {"r²SCAN+rVV10": -3.78, "rev-vdW-DF2": -3.4, "vdW-DF2": -1.96}}, "log10_of_the_desorption_rate_per_s": {"about": "Only an estimate, which takes the binding energy for the barrier. Its prefactor of 1e16 per second is assumed, and could be off by two or three powers of ten. Each 0.1 eV of error in the energy is about another, and r²SCAN+rVV10 mostly binds too strongly, so the true rate is probably higher, and may lie outside the range. A reaction may come first.", "150 °C": {"r²SCAN+rVV10": -20, "range_over_the_functionals": [-20, -6]}, "300 °C": {"r²SCAN+rVV10": -10, "range_over_the_functionals": [-10, 0]}}, "in_r²SCAN+rVV10": {"geometry": {"about": "A bond here is a distance within 0.4 Å of the sum of two covalent radii, or 0.3 Å with H.", "binding": "Its Al is bonded to 3 Ru of the surface; 1 of its H is bonded to 1 Ru of the surface; 2 of its C are each bonded to 1 Ru of the surface.", "bonds_to_the_surface": {"adsorbate Al (which had bonds to 2 C and 1 H) to surface Ru": {"ang": [2.47, 2.52, 2.52], "bond_index_ICOBI": [0.36, 0.29, 0.29]}, "adsorbate H (which had bonds to 1 Al) to surface Ru": {"ang": [1.71], "bond_index_ICOBI": [0.35]}, "adsorbate C (which had bonds to 1 Al and 3 H) to surface Ru": {"ang": [2.59, 2.59], "bond_index_ICOBI": [0.15, 0.15]}}, "height_of_its_lowest_Al_over_the_outermost_Ru_ang": 1.95, "its_most_changed_bonds_free_and_adsorbed_ang": {"Al–H": [[1.591, 1.827]], "Al–C": [[1.948, 1.992], [1.948, 1.992]], "C–H": [[1.094, 1.113], [1.096, 1.112], [1.092, 1.094], [1.096, 1.094]]}, "angles_free_and_adsorbed_deg": {"at its bonded Al": [[118.6, 119.0, 122.4], [114.8, 114.9, 117.4]]}, "largest_move_in_the_slab_but_for_H_ang": {"Ru": 0.12}, "shortest_distance_to_its_periodic_images_ang": 5.83}, "parts_of_the_energy_eV": {"straining_the_slab": 0.26, "straining_the_adsorbate": 0.63, "between_its_periodic_images_without_the_slab": 0.0, "joining_the_two_in_those_shapes": -3.88}, "rVV10's_term_within_the_whole_eV": -0.51, "bader_charges_e": {"net_on_the_adsorbate's_atoms": 0.43, "at_its_closest_bonds_before_and_after": {"adsorbate Al (which had bonds to 2 C and 1 H)": [2.32, 2.3], "adsorbate H (which had bonds to 1 Al)": [-0.77, -0.49], "adsorbate C (which had bonds to 1 Al and 3 H)": [-0.76, -0.76], "surface Ru": [-0.06, -0.23]}}, "dipole_of_the_free_adsorbate_debye": 0.69, "work_function_clean_and_covered_eV": [5.15, 4.31], "d_band_centre_of_the_clean_site_from_the_fermi_level_eV": {"Ru": -1.59}, "other_relaxed_structures": [{"binding": "Its Al is bonded to 3 Ru of the surface; 1 of its H is bonded to 1 Ru of the surface; 2 of its C are each bonded to 1 Ru of the surface.", "closest_bonds": ["adsorbate Al (which had bonds to 2 C and 1 H) to surface Ru, 2.48 Å", "adsorbate Al (which had bonds to 2 C and 1 H) to surface Ru, 2.54 Å"], "energy_from_the_same_zero_eV": -2.93}], "structure": {"about": "In Å, from the slab's nearest atom, with z along the outward normal.", "cell_ang": [[10.788, 0.0, 0.0], [-5.394, 9.343, 0.0], [0.0, 0.0, 27.0]], "adsorbate": ["Al 0.00 -1.59 1.89", "H 0.00 0.23 1.70", "C 1.70 -2.36 2.58", "H 2.48 -2.86 1.95", "H 1.40 -3.14 3.28", "H 2.25 -1.56 3.09", "C -1.70 -2.36 2.59", "H -1.39 -3.13 3.30", "H -2.25 -1.56 3.09", "H -2.48 -2.86 1.97"], "nearest_atoms_of_the_slab": ["Ru 0.00 0.00 0.00", "Ru 1.43 -2.47 0.01", "Ru -1.43 -2.47 0.01", "Ru 4.07 -2.42 -0.08", "Ru -4.07 -2.42 -0.08", "Ru 2.70 -4.79 -0.08", "Ru -2.71 -4.79 -0.08", "Ru -1.36 2.26 -0.07", "Ru 1.36 2.26 -0.07", "Ru -2.73 -0.06 -0.08", "Ru 2.73 -0.06 -0.08", "Ru 0.00 -4.79 -0.07"]}}, "as_the_other_functionals_relaxed_it": {"rev-vdW-DF2": {"lattice_longer_by_percent": 0.5, "binding": "Its Al is bonded to 3 Ru of the surface; 1 of its H is bonded to 1 Ru of the surface; 1 of its C is bonded to 1 Ru of the surface.", "bond_from_its_Al_to_Ru_ang": 2.49}, "vdW-DF2": {"lattice_longer_by_percent": 3.6, "binding": "Its Al is bonded to 3 Ru of the surface; 1 of its H is bonded to 1 Ru of the surface; 1 of its C is bonded to 1 Ru of the surface.", "bond_from_its_Al_to_Ru_ang": 2.61}}, "orbital_levels_from_the_vacuum_eV": {"about": "An empty level within 1.2 eV of the vacuum is left out.", "r²SCAN+rVV10": {"free_adsorbate": {"highest_filled": -6.74, "lowest_empty": -1.21}}}, "runs_below": "They are those on the slab with its adsorbate, and any that ran out of memory. The references' had like inputs, and are left out with their warnings. The first steps were stopped after six on purpose, which the DFT code can call a failure.", "run_times": ["relaxations with a learned potential, and not DFT (74 atoms): 42 s on one shared H100.", "search for poses with the learned potential PET-MAD-S 1.6.0 and D3 (74 atoms): 791 s on 16 vCPUs (Intel Xeon).", "r²SCAN+rVV10 first steps from several poses in the DFT code, 4 runs (74 atoms): 306 to 940 s each on 8 vCPUs (AMD EPYC, Intel Xeon).", "r²SCAN+rVV10 relaxation, 3 runs (74 atoms): 264 to 646 s each on 8 vCPUs (AMD EPYC).", "r²SCAN+rVV10 single point, 3 runs (74 atoms): 368 to 837 s each on 8 vCPUs (AMD EPYC).", "rev-vdW-DF2 relaxation, 2 runs (74 atoms): 213 to 219 s each on 8 vCPUs (AMD EPYC).", "rev-vdW-DF2 single point, 2 runs (74 atoms): 139 to 150 s each on 8 vCPUs (AMD EPYC).", "vdW-DF2 relaxation, 2 runs (74 atoms): 402 to 654 s each on 8 vCPUs (AMD EPYC).", "vdW-DF2 single point, 2 runs (74 atoms): 149 to 163 s each on 8 vCPUs (AMD EPYC)."]}